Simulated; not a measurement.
{"formula": "Co2Sn3Te3", "space_group": "R-3", "property": "surface energy and band edges", "of": {"face": "(1 1 -2 0)", "terminations": ["half a plane of Te, with Sn3Te2 at 0.17 Å beneath it as cut", "half a plane of Te, with 2 Sn at 0.88 Å beneath it as cut"]}, "method": {"name": "r²SCAN on a slab", "program": "dft", "known_error": "In our r²SCAN tests on ten faces, ionisation energies were 0.8 eV too low on average and up to 1.7 (MgO and ZnO), and seven faces' affinities 0.4 eV off on average and up to 1.2; the surface energy is untested."}, "notes": ["The slab has no spin, so any moment that Co would take up at the face is left out.", "The band edges given are the crystal's own.", "The surface stress is rough: in our test on one face of a metal, it went from 0.8 to 1.9 N/m with the mesh and the thickness.", "The cut leaves half of one plane on each side, and a face that ends in a whole plane can have very different values.", "The slab's two sides differ, so its energy and stress are their means, and any pair of numbers is in the order of the terminations.", "The slab is bare and stoichiometric. A learned potential (PET-OMat) chose its cut and starting positions, from which r²SCAN relaxed it, with its middle held. A reconstruction may have been missed.", "The values leave out spin–orbit coupling."], "caution": "Some of these results are doubtful; see the notes after them.", "structure": {"cell": {"a": 12.929, "c": 15.806}, "sites": [["Co", "6c", 0, 0, 0.2478], ["Co", "18f", 0.0007, 0.4986, 0.7538], ["Sn", "18f", 0.0047, 0.1635, 0.661], ["Sn", "18f", 0.0508, 0.2687, 0.9483], ["Te", "18f", 0.0115, 0.8376, 0.8341], ["Te", "18f", 0.0558, 0.4505, 0.1049]], "relaxed_in": "r²SCAN", "starting_structure": "a calculated one from the Materials Project", "slab": {"atoms": 192, "thickness_A": 19.4, "surface_cell": {"a": 12.91, "b": 18.27, "gamma": 89.9}}}, "values": {"mean_surface_energy_J_per_m2": 0.92, "ionisation_energy_eV": [4.74, 4.87], "electron_affinity_eV": [4.01, 4.14], "work_function_eV": [4.55, 4.68], "mean_tensile_surface_stress_averaged_over_directions_N_per_m": 0.1, "outer_atoms_move_out_from_slab_middle_A": [{"Te": -0.15}, {"Te": 0.01}]}, "ground_state": {"method": "r²SCAN", "program": "dft", "energy_above_hull_meV_per_atom": 0, "magnetic_order": "none"}, "notes_on_the_results": {"notes": ["The slab has no gap, because its faces have states of their own or charge passes between them. Moments or a larger reconstruction could open a gap and lower the energy.", "HSE06 wasn't run on this slab, and so gives no band edges, but it gives the crystal a gap of 1.07 eV.", "The cut breaks 4.2 Co–Te (2.53 to 2.56 Å), 3.4 Co–Sn (2.51 to 2.53 Å) and 2.5 Sn–Te (2.93 to 3.12 Å) bonds per nm², besides 3.0 Sn–Te (3.37 to 3.39 Å) contacts, for the two new faces together.", "Another cut of this face gives 0.9 J/m², as the mean of its two sides.", "The remaining notes are on the crystal's structure and ground state.", "Without spin–orbit coupling, a narrow gap in r²SCAN of a compound of Sb, Te, Hg or Tl can be too wide as well as too narrow."]}, "run_times": {"this_property": ["The learned potential PET-OMat, first guess at the structure, which DFT may not use (32 atoms): 12 s on 4 vCPUs (AMD EPYC).", "The learned potential PET-OMat, screening and relaxations of candidate slabs, 3 runs (at most 128 atoms): from 2.4 min (1 face) to 9.0 min (15 faces) on 16 vCPUs, summing to 14 min.", "r²SCAN single point, 32 runs: from 17 s (32 atoms, 4×4×4 k-mesh) to 20 min (192 atoms, 6 k-points, cell with vacuum) on 16 vCPUs, summing to 2.5 h.", "r²SCAN single point, 2 runs (192 atoms, 15 k-points, cell with vacuum): 19 to 20 min each on 32 vCPUs (Intel Xeon).", "r²SCAN relaxation in a fixed cell, 14 runs (cell with vacuum): from 94 s (64 atoms, 9 k-points, 6 steps) to 11 min (96 atoms, 12 k-points, 8 steps) on 16 vCPUs, summing to 63 min.", "r²SCAN relaxation in a fixed cell (192 atoms, 6 k-points, cell with vacuum, 5 steps): 7.8 min on 32 vCPUs (AMD EPYC).", "r²SCAN single point with band energies, 4 runs: from 11 s (32 atoms, 3×3×3 k-mesh, bands at 1 k-point) to 12 min (96 atoms, 30 k-points, bands at 14 k-points, cell with vacuum) on 16 vCPUs (AMD EPYC), summing to 19 min.", "r²SCAN single point with band energies (192 atoms, 15 k-points, bands at 10 k-points, cell with vacuum): 22 min on 32 vCPUs (Intel Xeon).", "HSE06 single point with band energies (32 atoms, 2×2×2 k-mesh, bands at 5 k-points): 42 s on 32 vCPUs (AMD EPYC).", "HSE06 single point (32 atoms, 2×2×2 k-mesh): 5.3 min on 16 vCPUs (Intel Xeon).", "HSE06 single point, 4 runs (64 atoms, cell with vacuum): from 13 min to 17 min (both of those: 6 k-points) on 16 vCPUs, summing to 60 min.", "Together these used 120 vCPU-hours.", "These runs were for 7 cuts of its faces together."]}}